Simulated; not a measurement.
{"formula": "MnCoIrGe", "space_group": "F-43m", "property": "magnetic ground state among collinear orders", "method": {"name": "r²SCAN", "program": "dft", "known_error": "On metals of V to Ni other than oxides and halides in our tests, it told rightly whether a magnet has a net moment or is an antiferromagnet in 82 of 96, made strong magnets' net moments 14% too large on average, and gave moments to 13 of 22 that have no magnetic order. Its competing phases and elements may have used any of our builds. Put on one zero, their energies agreed within 0.13 meV per atom in nine of ten, but about one magnetic run in fifty ended in another state."}, "notes": ["The moments are spins alone, and a site's is that within a sphere whose radius is about 0.4 of its atom's shortest bond.", "The values with spin–orbit coupling rest on a further run, with no atom moved and the spins started along c. All the others leave it out.", "The polarisation is averaged over about 0.1 eV.", "Moments that are too large can reverse the polarisation's sign, as they do in iron.", "In our tests r²SCAN made most magnetic metals' net moments too large, a few by over half. A weak moment can be several times too large, and even a large one may not be real."], "caution": "Some of these results are doubtful; see the notes after them.", "values": {"magnetic_order": "ferromagnetic", "kind_of_order_is_decided_in_this_method": true, "net_moment_μB_per_formula_unit": 5.02, "magnetisation_T": 1.12, "site_moments_μB": {"Mn": 3.48, "Co": 1.48, "Ir": 0.19}, "spin_polarisation_at_fermi_level_percent": 83, "with_spin_orbit": {"sizes_of_spin_moments_μB": {"Mn": 3.47, "Co": 1.49, "Ir": 0.19}, "net_spin_moment_μB_per_formula_unit": 5.02}, "without_it_on_the_same_k_points": {"sizes_of_spin_moments_μB": {"Mn": 3.48, "Co": 1.48, "Ir": 0.2}, "net_spin_moment_μB_per_formula_unit": 5.02}, "list_of_orders": [{"order": "parallel spins", "energy_meV_per_magnetic_atom": 0}, {"order": "spins opposed in 1/4 of the Co–Mn pairs at 2.57 Å, none of the Mn–Mn pairs at 4.19 Å and half of the Co–Co pairs at 4.19 Å", "energy_meV_per_magnetic_atom": 89}, {"order": "spins opposed in 1/4 of the Co–Mn pairs at 2.57 Å, half of the Mn–Mn pairs at 4.19 Å and none of the Co–Co pairs at 4.19 Å", "energy_meV_per_magnetic_atom": 126}, {"order": "Co opposed to Mn (spins opposed in all of the Co–Mn pairs at 2.57 Å, none of the Mn–Mn pairs at 4.19 Å and none of the Co–Co pairs at 4.19 Å)", "energy_meV_per_magnetic_atom": 385}]}, "structure": {"cell": {"a": 5.924}, "sites": [["Mn", "4a", 0, 0, 0], ["Co", "4c", 0.25, 0.25, 0.25], ["Ir", "4d", 0.75, 0.75, 0.75], ["Ge", "4b", 0.5, 0.5, 0.5]], "relaxed_in": "r²SCAN", "starting_structure": "a calculated one from the Open Quantum Materials Database"}, "ground_state": {"method": "r²SCAN", "program": "dft", "energy_above_hull_meV_per_atom": 0}, "notes_on_the_results": {"notes": ["By their coarse meshes of k-points, the list's energies can be several meV off.", "This is the lowest state found from nine collinear starts. The list's distances and energies, per Mn or Co atom, are from rougher runs with fewer k-points, on the structure relaxed from parallel spins. With the two compared states relaxed and with the full k-points, the best other state of short period (spins opposed in half of the Co–Mn pairs at 2.57 Å, 2/3 of Mn–Mn at 4.19 Å and 2/3 of Co–Co at 4.19 Å) lies 180 meV per Mn or Co atom higher. An order that turns over less often, as with two layers up and two down, or unevenly, as with one spin in four, lies closer to parallel spins, at +89 meV per Mn or Co atom in the rougher runs, but isn't counted as the best other state. At least one more order whose period is longer than the shortest in its direction lies closer too, and isn't counted either. The list leaves out further states, from +142 up.", "It isn't a half-metal: the minority spin has a gap of 1.27 eV, but the Fermi level lies 0.15 eV below it."]}}